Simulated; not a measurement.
{"formula": "CrGa", "space_group": "R-3m", "property": "magnetic ground state among collinear orders", "method": {"name": "r²SCAN", "program": "dft", "known_error": "On metals of V to Ni other than oxides and halides in our tests, it told rightly whether a magnet has a net moment or is an antiferromagnet in 82 of 96, made strong magnets' net moments 14% too large on average, and gave moments to 13 of 22 that have no magnetic order. Its competing phases and elements may have used one too. Put on one zero, their energies agreed within 0.13 meV per atom in nine of ten, but about one magnetic run in fifty ended in another state."}, "notes": ["The moments are spins alone, and a site's is that within a sphere whose radius is about 0.4 of its atom's shortest bond.", "A label such as Cr1 counts that element's sites, in the structure's order.", "Moments that are too large can reverse the polarisation's sign, as they do in iron.", "A real form can lie above another if it is made at high pressure or temperature. DFT can also misrank two forms, as r²SCAN puts rutile above anatase, and hcp Co above bcc.", "r²SCAN puts the magnetic metals Cr, Fe and Co too low in energy beside many of their compounds, so one that has been made can seem unstable, most of all where that element is among its competing phases.", "In our tests r²SCAN made most magnetic metals' net moments too large, a few by over half. A weak moment can be several times too large, and even a large one may not be real.", "r²SCAN's large moments on Cr made several metals' volumes over 5% too large in our tests."], "caution": "Some of these results are doubtful; see the notes after them.", "structure": {"cell": {"a": 12.985, "c": 7.963}, "sites": [["Cr", "3a", 0, 0, 0], ["Cr", "18h", 0.0744, 0.9256, 0.2527], ["Cr", "18h", 0.1196, 0.8804, 0.5779], ["Ga", "3b", 0, 0, 0.5], ["Ga", "18f", 0.3814, 0, 0], ["Ga", "18h", 0.115, 0.885, 0.9229]], "relaxed_in": "r²SCAN", "starting_structure": "a calculated one from the Materials Project"}, "values": {"magnetic_order": "ferrimagnetic", "kind_of_order_is_decided_in_this_method": true, "net_moment_μB_per_formula_unit": 0.09, "magnetisation_T": 0.034, "site_moments_μB": {"Cr1": 2.56, "Cr2": -3.03, "Cr3": 2.95, "Ga2": -0.08}, "spin_polarisation_at_fermi_level_percent": -14, "list_of_orders": [{"order": "the ground state's order (spins opposed in all of the Cr1–Cr2 pairs at 2.62 Å, all of the Cr2–Cr3 pairs at 2.71 Å, all at 2.78 Å, none of the Cr3–Cr3 pairs at 2.96 Å and all of the Cr2–Cr3 pairs at 3.40 Å)", "energy_meV_per_magnetic_atom": 0}, {"order": "spins opposed in all of the Cr1–Cr2 pairs at 2.62 Å, all of the Cr2–Cr3 pairs at 2.71 Å, all at 2.78 Å, none of the Cr3–Cr3 pairs at 2.96 Å and 1/3 of the Cr2–Cr3 pairs at 3.40 Å", "energy_meV_per_magnetic_atom": 68}, {"order": "spins opposed in all of the Cr1–Cr2 pairs at 2.62 Å, 2/3 of the Cr2–Cr3 pairs at 2.71 Å, 2/3 at 2.78 Å, 2/3 of the Cr3–Cr3 pairs at 2.96 Å and 2/3 of the Cr2–Cr3 pairs at 3.40 Å", "energy_meV_per_magnetic_atom": 114}]}, "ground_state": {"method": "r²SCAN", "program": "dft", "energy_above_hull_meV_per_atom": 59}, "notes_on_the_results": {"notes": ["By their coarse meshes of k-points, the list's energies can be several meV off.", "The polarisation is averaged over about 0.1 eV, and is negative since it favours the minority spin.", "The crystal lies 59 meV per atom above another structure of this formula, one built by analogy with a form of MnGa, in space group P4/mmm.", "Spins are opposed in all of the Cr1–Cr2 pairs at 2.62 Å and in all of the Cr2–Cr3 pairs at 2.71 Å.", "This is the lowest state found from 62 collinear starts. The list's distances and energies, per Cr, are from rougher runs with fewer k-points, on the structure relaxed from parallel spins. Some spins of a parallel start turned over by themselves, so there is no relaxed parallel state to compare with. The list leaves out further states, from +117 up."]}}